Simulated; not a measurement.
{"property": "binding energies and charge levels of a defect pair", "host": "α-Al₂O₃", "formula": "Al2O3", "space_group": "R-3c", "defect": "a vacancy of Al next to an interstitial H", "symbol": "v_Al–H_i", "method": "The defects' values and the gaps are calculated by DFT, and not measured. The main ones are the hybrid HSE06's, with PBE0's and r²SCAN's beside them where those were obtained. The program is the DFT code (and for some runs version 0.2.0), a plane-wave PAW code, at 420 eV, with one mean-value k-point in each supercell. In every functional the cell is held at r²SCAN's lattice, and the host's sites and the distances between them are r²SCAN's. At each charge r²SCAN relaxed many starts in the small cell (sites, bonds made or broken, spins and random moves), and the best of those in the main cell. HSE06 then relaxed the best few at the charges that might be stable, with further starts where a carrier might settle on one atom. PBE0, whose gap is wider, relaxed HSE06's lowest states again. Charged cells have Kumagai and Oba's correction (Phys. Rev. B 89, 195205), by our own code, with the static permittivity. Band edges are the perfect crystal's in the same functional, a hybrid's from a coarse mesh plus r²SCAN's change to a fine one, and they aren't shifted to the measured gap. As a check of the size, r²SCAN's lowest structures were relaxed again in the large cell. There is no spin–orbit coupling, dispersion term or vibrational energy. Each run's spin is collinear and fixed. Open shells with no net spin were tried only on dangling bonds in a covalent crystal, or where some moments had turned over by themselves. Holes on separate anions were mostly tried only with parallel spins, so their net spin is undecided.", "known_error": "Against 60 measured levels of pairs, most of them in Si and none a deep one in an oxide, this method's HSE06 missed by 0.09 eV on average and by at most 0.42, so close levels or spins may be in the wrong order, and 14 of the 60 came out metastable or at or beyond a band's edge. Against 18 measured binding energies HSE06 missed by 0.21 eV on average and by at most 0.74, nearly always binding too strongly. Other functionals' values weren't checked against measurements. Levels in wide-gap oxides and nitrides are probably less sure, since they move with the share of exact exchange. The large cell moved about 95% of r²SCAN's levels and bindings by 0.09 eV or less, though it tends to move a layered host's further. Searching 61 defects again, with three times the random moves, found a lower state in HSE06 for 5 of them, by 0.2 to 0.5 eV, and at 7 of 183 stable charges.", "definitions": "The two parts are nearest neighbours of their kinds of site, and an interstitial lies beside its partner or on an atom beside it. A binding energy is the separate parts' energy less the pair's, so it's positive where they attract. At a fixed charge the parts share it in the cheapest way that their counted states allow, which may leave a hole (h⁺) or an electron (e⁻) to the crystal. At a given Fermi level each has its own stable charge, and electrons come and go at that level. A neutral defect is the lowest of its neutral state and its charged ones with their carriers given to the crystal, at the band's edge or self-trapped. Each charge has the lowest sites, shape and spin that were found for it, so a level may join states on unlike sites. Levels are thermodynamic. Stable charges, structures and unlabelled values are HSE06's. A level at or just beyond an edge is of a localised state, and may lie inside the real gap, above all where HSE06's is too narrow. Another functional's values are for the same charges, from its own valence band, and may lie outside its own gap. They're left out where no such state was obtained in it, or its lowest isn't counted. A state isn't counted if a carrier has over 30% of its weight spread on the far half of the atoms, so shallow, hydrogen-like levels are missing, and such a donor or acceptor shows as charged across the gap. Nor is one in which the host breaks down at an extreme charge, by joining its anions with more holes than the parts bring or by further atoms leaving their sites, though most that have a milder charge's shape do count, as do most pairs with v_O at +2. Such states weren't searched in full. A state's energy is its cell's less the perfect cell's, with its electrons exchanged at the valence band's top and no reservoir for its atoms. Its nearest atoms are in Å from its middle. An atom's moment is the spin in its share of the cell, which can be a neighbour's dangling bond's. A small v is a vacancy.", "notes_with_values_in_HSE06_unless_they_name_another_method": ["Some of these results are doubtful; see the notes after them."], "band_gap_eV": {"HSE06": 8.11, "PBE0": 8.86, "r2SCAN": 7.14}, "binding_energies": {"at_fixed_charge": [{"reaction": "v_Al(+1) + H_i(+1) → v_Al–H_i(+2)", "binding_eV": {"HSE06": 1.46, "PBE0": 1.46, "r2SCAN": 1.35, "r2SCAN_in_the_large_cell": 1.35}}, {"reaction": "v_Al(0) + H_i(+1) → v_Al–H_i(+1)", "binding_eV": {"HSE06": 1.86, "PBE0": 1.86, "r2SCAN": 1.83, "r2SCAN_in_the_large_cell": 1.84}}, {"reaction": "v_Al(-1) + H_i(+1) → v_Al–H_i(0)", "binding_eV": {"HSE06": 2.3, "PBE0": 2.3, "r2SCAN": 2.36, "r2SCAN_in_the_large_cell": 2.36}}, {"reaction": "v_Al(-2) + H_i(+1) → v_Al–H_i(-1)", "binding_eV": {"HSE06": 2.59, "PBE0": 2.59, "r2SCAN": 2.64, "r2SCAN_in_the_large_cell": 2.56}}, {"reaction": "v_Al(-3) + H_i(+1) → v_Al–H_i(-2)", "binding_eV": {"HSE06": 2.72, "PBE0": 2.72, "r2SCAN": 2.78, "r2SCAN_in_the_large_cell": 2.64}}, {"reaction": "v_Al(-3) + H_i(-1) → v_Al–H_i(-4)", "binding_eV": {"HSE06": -0.74, "PBE0": -0.74, "r2SCAN": -0.74, "r2SCAN_in_the_large_cell": -0.79}}], "by_fermi_level_in_HSE06": [{"fermi_level": "the valence band's top", "reaction": "v_Al(+3) + H_i(+1) + 2 e⁻ → v_Al–H_i(+2)", "binding_eV": {"HSE06": 0.73}}, {"fermi_level": "mid-gap", "reaction": "v_Al(-3) + H_i(+1) → v_Al–H_i(-2)", "binding_eV": {"HSE06": 2.72}}, {"fermi_level": "the conduction band's bottom", "reaction": "v_Al(-3) + H_i(-1) → v_Al–H_i(-4)", "binding_eV": {"HSE06": -0.74}}], "between_neutral_defects_in_HSE06": {"binding_eV": {"HSE06": 6.85}, "with_their_carriers_in_the_crystal": []}}, "stable_charges_in_HSE06": [2, 1, 0, -1, -2, -4], "charge_transition_levels": [{"transition": "(+2/+1)", "above_valence_band_eV": {"HSE06": 0.7, "PBE0": 1.08, "r2SCAN": -0.17, "r2SCAN_in_the_large_cell": -0.18}, "below_conduction_band_in_HSE06_eV": 7.4}, {"transition": "(+1/0)", "above_valence_band_eV": {"HSE06": 1.07, "PBE0": 1.46, "r2SCAN": 0.27, "r2SCAN_in_the_large_cell": 0.27}, "below_conduction_band_in_HSE06_eV": 7.04}, {"transition": "(0/-1)", "above_valence_band_eV": {"HSE06": 1.36, "PBE0": 1.74, "r2SCAN": 0.74, "r2SCAN_in_the_large_cell": 0.75}, "below_conduction_band_in_HSE06_eV": 6.74}, {"transition": "(-1/-2)", "above_valence_band_eV": {"HSE06": 1.76, "PBE0": 2.15, "r2SCAN": 1.17, "r2SCAN_in_the_large_cell": 1.18}, "below_conduction_band_in_HSE06_eV": 6.34}, {"transition": "(-2/-4)", "above_valence_band_eV": {"HSE06": 7.22, "PBE0": 7.61, "r2SCAN": 6.4, "r2SCAN_in_the_large_cell": 6.35}, "below_conduction_band_in_HSE06_eV": 0.89}], "levels_of_metastable_charges_between": [{"transition": "(-3/-4)", "above_valence_band_eV": {"HSE06": 5.83, "r2SCAN": 5.11}, "below_conduction_band_in_HSE06_eV": 2.28}], "parts_alone": {"v_Al": {"stable_charges_in_HSE06": [3, 2, 1, 0, -1, -2, -3], "charge_transition_levels": [{"transition": "(+3/+2)", "above_valence_band_eV": {"HSE06": 0.02, "PBE0": 0.39}, "below_conduction_band_in_HSE06_eV": 8.09}, {"transition": "(+2/+1)", "above_valence_band_eV": {"HSE06": 0.72, "PBE0": 1.1}, "below_conduction_band_in_HSE06_eV": 7.39}, {"transition": "(+1/0)", "above_valence_band_eV": {"HSE06": 1.1, "PBE0": 1.48, "r2SCAN": 0.3, "r2SCAN_in_the_large_cell": 0.31}, "below_conduction_band_in_HSE06_eV": 7.01}, {"transition": "(0/-1)", "above_valence_band_eV": {"HSE06": 1.52, "PBE0": 1.9, "r2SCAN": 0.79, "r2SCAN_in_the_large_cell": 0.79}, "below_conduction_band_in_HSE06_eV": 6.59}, {"transition": "(-1/-2)", "above_valence_band_eV": {"HSE06": 1.65, "PBE0": 2.03, "r2SCAN": 1.02, "r2SCAN_in_the_large_cell": 0.95}, "below_conduction_band_in_HSE06_eV": 6.46}, {"transition": "(-2/-3)", "above_valence_band_eV": {"HSE06": 1.89, "PBE0": 2.27, "r2SCAN": 1.31, "r2SCAN_in_the_large_cell": 1.26}, "below_conduction_band_in_HSE06_eV": 6.21}]}, "H_i": {"stable_charges_in_HSE06": [1, -1], "charge_transition_levels": [{"transition": "(+1/-1)", "above_valence_band_eV": {"HSE06": 5.49, "PBE0": 5.87, "r2SCAN": 4.64, "r2SCAN_in_the_large_cell": 4.64}, "below_conduction_band_in_HSE06_eV": 2.62}], "levels_of_metastable_charges_between": [{"transition": "(+1/0)", "above_valence_band_eV": {"HSE06": 6.06, "PBE0": 6.45, "r2SCAN": 5.1, "r2SCAN_in_the_large_cell": 5.1}, "below_conduction_band_in_HSE06_eV": 2.04}, {"transition": "(0/-1)", "above_valence_band_eV": {"HSE06": 4.91, "PBE0": 5.3, "r2SCAN": 4.18, "r2SCAN_in_the_large_cell": 4.17}, "below_conduction_band_in_HSE06_eV": 3.19}]}}, "states": [{"method": "HSE06", "charge": 2, "stable_for_fermi_levels_eV": [0.0, 0.7], "net_spin_μB": 2, "structure": "One H lies between the sites, with 1 O at 0.97 Å. A 6-fold site of Al is empty, 1.10 Å from the H. Of the host's other atoms, these have drawn together: O–O from 2.73 to 1.48 Å. Of the host's other atoms, these have drawn apart: Al–O from 1.97 to 2.96 Å. Its largest moments, in μB, are 0.75 on O and 0.73 on O.", "energy_eV": {"HSE06": 530.485}, "of_which_Kumagai_Oba_correction_eV": 0.423, "nearest_atoms": ["H -0.39 0.05 -0.39", "O -1.35 0.05 -0.50", "O 0.81 1.32 0.22", "O -0.09 1.39 1.39", "O -0.31 -1.31 1.82", "O 1.21 -1.74 -0.46", "O 2.04 -0.05 1.97", "Al -2.02 1.35 0.79", "Al -2.03 -1.49 -1.33", "Al -2.05 1.33 -1.85", "O -0.34 1.42 -2.55"], "next_state_found": {"method": "HSE06", "higher_by_eV": {"HSE06": 0.42}, "net_spin_μB": 4, "structure": "One H lies between the sites, with 1 O at 0.96 Å. A 6-fold site of Al is empty, 1.08 Å from the H. Its largest moments, in μB, are 0.79 on O, 0.74 on O, 0.74 on O, 0.74 on O and 0.11 on O."}}, {"method": "HSE06", "charge": 1, "stable_for_fermi_levels_eV": [0.7, 1.07], "net_spin_μB": 1, "structure": "One H lies between the sites, with 1 O at 0.97 Å. A 6-fold site of Al is empty, 1.11 Å from the H. Of the host's other atoms, these have drawn together: O–O from 2.73 to 1.48 Å. Of the host's other atoms, these have drawn apart: Al–O from 1.97 to 2.93 Å. Its largest moments, in μB, are 0.75 on O.", "energy_eV": {"HSE06": 531.19}, "of_which_Kumagai_Oba_correction_eV": 0.053, "nearest_atoms": ["H -0.39 0.06 -0.39", "O -1.36 0.05 -0.50", "O 0.77 1.39 0.16", "O -0.11 1.42 1.35", "O -0.36 -1.34 1.80", "O 1.21 -1.76 -0.47", "O 1.96 -0.10 1.88", "Al -2.03 1.35 0.79", "Al -2.02 -1.49 -1.33", "Al -2.06 1.33 -1.85", "Al 0.49 -0.16 2.95", "O -0.34 1.42 -2.56"], "next_state_found": {"method": "HSE06", "higher_by_eV": {"HSE06": 0.11}, "net_spin_μB": 3, "structure": "One H lies between the sites, with 1 O at 0.98 Å. A 6-fold site of Al is empty, 1.09 Å from the H. Its largest moments, in μB, are 0.80 on O, 0.79 on O and 0.77 on O."}}, {"method": "HSE06", "charge": 0, "stable_for_fermi_levels_eV": [1.07, 1.36], "net_spin_μB": 2, "structure": "One H lies between the sites, with 1 O at 0.97 Å. A 6-fold site of Al is empty, 1.06 Å from the H. Its largest moments, in μB, are 0.80 on O and 0.77 on O.", "energy_eV": {"HSE06": 532.259}, "of_which_Kumagai_Oba_correction_eV": 0, "nearest_atoms": ["H -0.25 -0.26 0.39", "O -0.69 -1.13 0.47", "O -0.48 1.83 0.50", "O 2.11 0.16 0.47", "O 1.01 -1.03 -1.83", "O -1.28 0.26 -1.83", "O 1.01 1.66 -1.87", "Al -2.09 -1.04 -0.93", "Al 0.27 -2.51 1.32", "Al -2.16 -1.11 1.79", "Al 0.20 0.20 -2.95", "O -1.40 0.37 2.61"], "next_state_found": {"method": "HSE06", "higher_by_eV": {"HSE06": 0.02}, "net_spin_μB": 0, "structure": "One H lies between the sites, with 1 O at 0.98 Å. A 6-fold site of Al is empty, 1.10 Å from the H. Of the host's other atoms, these have drawn together: O–O from 2.73 to 1.48 Å. Of the host's other atoms, these have drawn apart: Al–O from 1.97 to 2.93 Å."}}, {"method": "HSE06", "charge": -1, "stable_for_fermi_levels_eV": [1.36, 1.76], "net_spin_μB": 1, "structure": "One H lies between the sites, with 1 O at 0.98 Å. A 6-fold site of Al is empty, 1.04 Å from the H. Its largest moments, in μB, are 0.76 on O.", "energy_eV": {"HSE06": 533.622}, "of_which_Kumagai_Oba_correction_eV": 0.271, "nearest_atoms": ["H -0.12 -0.36 0.36", "O -0.78 -1.06 0.50", "O 1.83 0.21 0.54", "O -0.71 2.05 0.51", "O -1.43 0.37 -1.77", "O 0.88 -0.98 -1.79", "O 0.89 1.70 -1.80", "Al 0.16 -2.44 1.36", "Al 0.12 0.36 -2.81", "Al -2.21 -0.95 -0.89"], "next_state_found": {"method": "HSE06", "higher_by_eV": {"HSE06": 0.1}, "net_spin_μB": 1, "structure": "One H lies between the sites, with 1 O at 0.98 Å. A 6-fold site of Al is empty, 1.05 Å from the H. Its largest moments, in μB, are 0.80 on O."}}, {"method": "HSE06", "charge": -2, "stable_for_fermi_levels_eV": [1.76, 7.22], "net_spin_μB": 0, "structure": "One H lies between the sites, with 1 O at 0.98 Å. A 6-fold site of Al is empty, 1.04 Å from the H.", "energy_eV": {"HSE06": 535.385}, "of_which_Kumagai_Oba_correction_eV": 0.863, "nearest_atoms": ["H -0.18 -0.30 0.39", "O -0.73 -1.10 0.48", "O 1.94 0.14 0.51", "O -0.59 1.89 0.51", "O 0.94 -1.05 -1.83", "O 0.96 1.63 -1.84", "O -1.37 0.29 -1.83", "Al 0.22 -2.48 1.32", "Al 0.18 0.29 -2.84", "Al -2.14 -1.01 -0.92", "Al -2.22 -1.07 1.79"], "next_state_found": {"method": "HSE06", "higher_by_eV": {"HSE06": 0.19}, "net_spin_μB": 0, "structure": "One Al lies between the sites, with 6 O at 1.89 to 1.94 Å. One H lies between the sites, with 1 O at 0.99 Å. A 6-fold site of Al is empty, 1.96 Å from the Al and 1.29 Å from the H. A 6-fold site of Al is empty, 1.89 Å from the Al and 4.52 Å from the H. The two empty sites are 3.85 Å apart. Those two atoms are 2.75 Å apart."}}, {"method": "HSE06", "charge": -3, "stable_for_fermi_levels_eV": null, "net_spin_μB": 1, "structure": "One Al lies between the sites, with 6 O at 1.90 to 1.93 Å. One H lies between the sites, with 2 Al at 1.92 to 1.98 Å and 6 O at 1.92 to 2.18 Å. A 6-fold site of Al is empty, 1.94 Å from the Al and 2.56 Å from the H. A 6-fold site of Al is empty, 1.91 Å from the Al and 4.81 Å from the H. The two empty sites are 3.85 Å apart. Those two atoms are 3.35 Å apart. Its largest moments, in μB, are 0.65 on H.", "energy_eV": {"HSE06": 543.993}, "of_which_Kumagai_Oba_correction_eV": 1.702}, {"method": "HSE06", "charge": -4, "stable_for_fermi_levels_eV": [7.22, 8.11], "net_spin_μB": 0, "structure": "One Al lies between the sites, with 6 O at 1.87 to 1.95 Å. One H lies between the sites, with 2 Al at 1.62 to 1.67 Å. A 6-fold site of Al is empty, 1.94 Å from the Al and 2.69 Å from the H. A 6-fold site of Al is empty, 1.91 Å from the Al and 4.89 Å from the H. The two empty sites are 3.85 Å apart. Those two atoms are 3.46 Å apart.", "energy_eV": {"HSE06": 549.821}, "of_which_Kumagai_Oba_correction_eV": 2.845, "nearest_atoms": ["Al 0.59 -0.33 0.55", "H -1.74 1.01 -1.63", "Al -1.83 1.00 -0.01", "Al -1.78 1.03 -3.30", "O -0.01 1.17 -0.38", "O -1.07 -0.21 1.44", "O 1.30 -1.83 1.50", "O -0.35 -1.72 -0.44", "O 2.24 -0.46 -0.42", "O 1.53 1.04 1.53", "O 1.35 0.99 -2.81", "O -0.20 1.01 3.88", "O -0.21 -1.67 3.89", "O 2.11 -0.35 3.90", "O -0.99 2.64 -2.74", "O 1.36 -1.69 -2.84", "O -2.64 -0.60 -0.53", "O -0.96 -0.51 -2.93", "O -2.79 2.53 -0.50", "O -3.58 0.93 -2.77", "Al 0.56 -0.33 4.90", "Al 0.58 -0.35 -3.86"]}], "search": {"charges_tried": [-6, -5, -4, -3, -2, -1, 0, 1, 2], "r2SCAN_relaxations_in_the_small_cell": 656, "r2SCAN_relaxations_in_the_main_cell": 65, "HSE06_relaxations": 39}, "host_crystal": {"lattice": "relaxed in r²SCAN", "primitive_cell_Å": ["-4.7587 0.0000 0.0000", "2.3794 -4.1212 0.0000", "-2.3794 1.3737 4.3315"], "atoms_Å": ["Al -4.7587 0.0000 1.9243", "Al 0.0000 -2.7474 2.4072", "Al -2.3794 -1.3737 0.2415", "Al -2.3794 -1.3737 4.0901", "O -3.3008 0.0000 3.2487", "O -1.4579 -2.7474 1.0829", "O -3.1083 -2.8586 3.2487", "O -1.6504 0.1112 1.0829", "O -0.7289 -1.2626 3.2487", "O -4.0298 -1.4849 1.0829"], "static_permittivity_in_r2SCAN_xx_yy_zz": [9.3, 9.3, 11.3], "supercells": {"small": {"atoms": 80, "nearest_image_Å": 9.5}, "main": {"atoms": 190, "nearest_image_Å": 12.7, "matrix": [[-2, -3, -1], [0, 2, -1], [3, 0, -1]], "k_point": [0.23, -0.23, -0.25]}, "large": {"atoms": 380, "nearest_image_Å": 16.1}}}, "notes_on_the_results": {"notes_with_values_in_HSE06_unless_they_name_another_method": ["v_Al–H_i(+2) has more bonds between the host's anions than at -2, so its further holes may be held by the rearranged host as much as by the defect.", "v_Al–H_i(+1) has more bonds between the host's anions than at -2, so its further holes may be held by the rearranged host as much as by the defect.", "v_Al–H_i(0) has another spin within 0.1 eV, so its spin is undecided.", "v_Al–H_i(-4) has more of the host's atoms off their sites than at -2, so its further carriers may be held by the rearranged host as much as by the defect.", "v_Al–H_i(-4) has a charge correction of 2.8 eV, so its energy is less sure.", "v_Al–H_i(-4) fits a point charge poorly, so its correction may be off by 0.2 eV, by a rough estimate.", "v_Al(+3) is metastable: in r²SCAN the same atoms are 0.75 eV lower as another defect, which isn't counted and wasn't itself searched. There: One O lies 0.86 Å from a 6-fold site of Al, with 2 O at 1.38 to 1.45 Å. A 4-fold site of O is empty, 1.73 Å from the O. Its largest moments, in μB, are 0.49 on O, 0.44 on O, 0.20 on O and 0.14 on O.", "v_Al(+3) has another spin within 0.1 eV, so its spin is undecided.", "v_Al(+3) has more bonds between the host's anions than at -3, so its further holes may be held by the rearranged host as much as by the defect.", "v_Al(+2) is metastable: in r²SCAN the same atoms are 0.35 eV lower as another defect, which isn't counted and wasn't itself searched. There: One O lies 0.87 Å from a 6-fold site of Al, with 2 O at 1.38 to 1.45 Å. A 4-fold site of O is empty, 1.74 Å from the O. Its largest moments, in μB, are 0.41 on O, 0.17 on O and 0.13 on O.", "v_Al(+2) has more bonds between the host's anions than at -3, so its further holes may be held by the rearranged host as much as by the defect.", "v_Al(+1) has more bonds between the host's anions than at -3, so its further holes may be held by the rearranged host as much as by the defect.", "v_Al(0) has another spin within 0.1 eV, so its spin is undecided.", "In r²SCAN, at some Fermi levels, the atoms of v_Al are lower as another defect of charge +2, which isn't counted. There: One O lies 0.87 Å from a 6-fold site of Al, with 2 O at 1.38 to 1.45 Å. A 4-fold site of O is empty, 1.74 Å from the O. Its largest moments, in μB, are 0.41 on O, 0.17 on O and 0.13 on O."]}, "run_times": ["search of many r²SCAN relaxations, four at a time, in the small cell, 14 runs (79 to 81 atoms): 509 to 1,361 s each on 16 vCPUs (AMD EPYC).", "r²SCAN relaxation, in the main cell, 66 runs: 32 to 956 s each on 8 vCPUs (AMD EPYC, Intel Xeon).", "HSE06 band edges, in the primitive cell (10 atoms): 9 s on 32 vCPUs (AMD EPYC).", "r²SCAN band edges, in the primitive cell, 2 runs (10 atoms): 8 to 29 s each on 32 vCPUs (AMD EPYC).", "HSE06 relaxation, in the main cell, 40 runs: 5 to 20 s each on one H100.", "r²SCAN relaxation, in the large cell: 32 s on 32 vCPUs (AMD EPYC).", "r²SCAN relaxation, in the large cell, 6 runs: 6 to 9 s each on one H100.", "PBE0 relaxation, in the main cell, 7 runs: 5 to 9 s each on one H100.", "PBE0 band edges, in the primitive cell (10 atoms): 10 s on 32 vCPUs (AMD EPYC)."]}